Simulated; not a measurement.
{"formula": "Ba5Ge2", "space_group": "C2/c", "property": "Bader charges", "method": {"name": "r²SCAN, with Bader's analysis of the density", "program": "our DFT code", "known_error": "In our tests on over 100 crystals, our DFT code's and VASP's mean charges of an element differed by 0.01 e in the median, and by about 0.3 e at most, in perchlorates, where our DFT code's match a calculation with all the electrons."}, "notes": ["Sites are numbered by element in the order of the structure's list, and are given only where an element's atoms differ by 0.05 e or more.", "A Bader charge is not an oxidation state: in a salt it's usually smaller, and in an alloy it also counts how the atoms share the space.", "Our own script averages the atoms' charges, and gives any maximum of the density on a bond between two like atoms of a non-metal or metalloid to those atoms.", "Electrons between the atoms, as in an electride, count as an atom's unless the density has a maximum there."], "values": {"mean_charges_e": {"Ba": 0.94, "Ge": -2.2}, "charges_of_unlike_sites_e": {"Ba1": 1.07, "Ba2": 0.97, "Ba3": 0.86}, "mean_basin_volumes_Å3": {"Ba": 38.0, "Ge": 54.2}, "electrons_outside_the_atoms_per_formula_unit": 0.32}, "structure": {"cell": {"a": 18.467, "b": 7.927, "c": 8.373, "beta": 94.54}, "sites": [["Ba", "4e", 0, 0.0475, 0.25], ["Ba", "8f", 0.0882, 0.3746, 0.933], ["Ba", "8f", 0.2219, 0.0579, 0.3156], ["Ge", "8f", 0.1061, 0.2303, 0.5555]], "relaxed_in": "r²SCAN", "starting_structure": "a calculated one from the Open Quantum Materials Database"}, "ground_state": {"method": "r²SCAN", "program": "our DFT code", "energy_above_hull_meV_per_atom": 47, "magnetic_order": "none"}, "notes_on_the_results": {"notes": ["The density has maxima away from the nuclei, whose 0.32 electrons per formula unit belong to no atom.", "The basins leave out 2% of the cell, where the density is under 0.001 electrons per bohr³ or belongs to no atom."]}, "run_times": {"this_property": ["Our DFT code, r²SCAN single point with Bader charges (14 atoms, 162 k-points): 24 s on 16 vCPUs (AMD EPYC)."]}}